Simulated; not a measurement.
{"formula": "Ca5Al2P6", "space_group": "Pbam", "property": "point defect", "of": {"defect": "S on P's site", "site": ["P", "4h", 0.1594, 0.1008, 0.5]}, "method": {"name": "r²SCAN supercell at one k-point, searched from several starting structures in PBEsol, corrected for its size, and set against HSE06's band edges", "program": "VASP 6.6.1, with our DFT code for the band edges and the permittivity, and pydefect 0.10.1 for the correction"}, "notes": ["Charges from +1 to −1 were calculated, in a supercell of 78 atoms whose images lie 11.1 Å apart. There, at one mean-value k-point, away from Γ, VASP relaxed twelve defect structures with PBEsol, and then, with r²SCAN, the best at each charge that the defect held. A relaxation stops, often at its first step in the second functional, once it is predicted to gain under 4 meV more in the first or 8 meV in the second, and that gain is counted. One that runs out of steps may have up to 50 meV left. The size correction (after Kumagai and Oba) uses a static permittivity of 14.8 to 16.6 by axis. Of three sites it is on the one that is lowest at a charge of +1, by 0.35 and 1.03 eV in PBEsol. Its other charges were started only there, and on another site its levels may differ.", "Only the nearest neighbours are listed, so longer bonds may be left out."], "caution": "Some of these results are doubtful; see the notes after them.", "structure": {"cell": {"a": 11.111, "b": 12.765, "c": 4.026}, "sites": [["Ca", "2a", 0, 0, 0], ["Ca", "4g", 0.0891, 0.2536, 0], ["Ca", "4g", 0.1782, 0.5101, 0], ["Al", "4h", 0.1707, 0.7115, 0.5], ["P", "4g", 0.1592, 0.8134, 0], ["P", "4h", 0.0139, 0.4121, 0.5], ["P", "4h", 0.1594, 0.1008, 0.5]], "relaxed_in": "r²SCAN", "starting_structure": "a calculated one from the Alexandria database"}, "values": {"host_band_gap_eV": 1.19, "stable_charges": null, "transition_levels": [{"charges": "+1/0", "above_valence_band_eV": null, "below_conduction_band_eV": null}, {"charges": "0/-1", "above_valence_band_eV": null, "below_conduction_band_eV": null}], "formation_energy_with_fermi_level_at_valence_band_top_eV": {"+1": 0.44, "0": null, "-1": 2.18}, "formation_energy_with_fermi_level_in_mid_gap_eV": null, "growth_for_these_energies": {"favours_the_defect": "most", "chemical_potentials_from_elements_at_0_K_eV": {"S": -2.76, "P": -0.41}, "in_equilibrium_with": ["the phases into which the crystal would decompose, in its place", "solid CaP from the Materials Project", "solid CaS from the Materials Project"]}, "unpaired_electrons": {"+1": 0, "0": 1, "-1": 0}}, "ground_state": {"method": "r²SCAN", "program": "our DFT code", "energy_above_hull_meV_per_atom": 12, "magnetic_order": "none"}, "notes_on_the_results": {"notes": ["Aligned by the mean electrostatic potential, HSE06's valence-band top lies 0.26 eV below r²SCAN's, and its conduction-band bottom 0.13 eV above r²SCAN's, whose gap is 0.81 eV with the supercell's settings. Unless it is said below, a deep level stays put while those edges move, so its depth changes by that edge's shift.", "At a charge of +1, it has 1 Al at 2.37 Å, where P had 1 Al at 2.36 Å. At a charge of −1, it has 1 Al at 2.37 Å, where P had 1 Al at 2.36 Å. At a charge of 0 the defect has the localised electron. It is shared by two P that were already bonded, and hold 28% and 26% of its orbital. Their bond lengthens from 2.26 to 2.61 Å. The first P's bond to Al, of 2.59 Å, shortens by 0.15 Å, and its 6 bonds to Ca, of 2.97 to 3.09 Å, change by between −0.12 and +0.03 Å.", "These energies put the crystal 12 meV per atom above its competing phases of other formulas, which is within the functional's error, so it is taken as level with them, which narrows the chemical potentials' range or fixes them.", "The following capture's numbers are only for information, and aren't settled, since the energy of one of its two charges isn't. At a charge of 0 the defect can capture a hole from the valence-band top, which frees 0.78 eV. The atoms then move, by 2.2 amu^½ Å in mass-weighted distance, and give 0.61 eV to phonons, so the emission peaks at 0.18 eV. Of that relaxation, 0.07 eV is the correction for the cell's size, mostly for the ions' polarisation beyond it. The motion and its forces are only those within the cell. By the forces that set off that motion, the phonons' mean energy is 32 meV, and so the Huang–Rhys factor is 19. That makes the band 0.33 eV wide at half its height in the cold, and 0.44 eV at 300 K. The two states' parabolas cross 0.01 eV up, which is the classical barrier to capture without light. Any error in HSE06's gap passes into these energies.", "At a charge of 0 the electron is loosely trapped. In our tests such ones came out up to 1.1 eV deeper than in HSE06, so that charge's energy and levels aren't settled. That charge may be the lowest in mid-gap, so the energy there isn't settled.", "These numbers aren't settled, and are only for information. The charges that came out stable are +1, 0 and −1. With the Fermi level at the valence-band top, the formation energy came out at 1.23 eV at a charge of 0. A localised carrier's energy is from an orbital of the distorted cell without it, and moves with its band edge from r²SCAN to HSE06. Counted from the valence-band top, the runs put the level (+1/0) at 0.79 eV and the level (0/−1) at 0.95 eV. In mid-gap the formation energy came out at 1.04 eV.", "The remaining notes are on the crystal's structure and ground state.", "At its size, the gap in r²SCAN is typically 20 to 40% too narrow, by our tests, and can be under half the real one."], "on_the_method": {"known_error": "Twenty donors' levels were 0.15 eV from measured ones on average, but the seven deeper than 0.1 eV were 0.4 off and the worst 1.4; formation energies were 0.5 eV off for Schottky and Frenkel pairs, nearly all in halides, and a like calculation of neutral oxygen vacancies was 0.8 eV off."}}, "run_times": {"this_property": ["Our DFT code, r²SCAN single point (26 atoms, 20 k-points): 8 s on 4 vCPUs (AMD EPYC).", "Our DFT code, HSE06 single point with band energies (26 atoms, 32 k-points, bands at 2 k-points): 3.2 min on 32 vCPUs (AMD EPYC).", "Our DFT code, r²SCAN single point with band energies (26 atoms, 63 k-points, bands at 4 k-points): 7 s on 16 vCPUs (AMD EPYC).", "Our DFT code, r²SCAN DFPT Γ-point phonons, permittivity and Born charges with their ground state (26 atoms, 48 k-points, 144-point k-mesh for the density and further k-points of its own for the field's response): 5.3 min on 16 vCPUs (AMD EPYC).", "pydefect, finite-size charge corrections, 19 runs: 2 to 3 s each on 4 vCPUs, summing to 44 s.", "Its runs, timed or not, include those on the perfect crystal, and any on an element, but not those behind its hull of competing phases."]}}